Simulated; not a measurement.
{"formula": "CrTi3S6", "space_group": "R-3", "property": "Bader charges", "method": {"name": "r²SCAN, with Bader's analysis of the density", "program": "our DFT code", "known_error": "In our tests on over 100 crystals, our DFT code's and VASP's mean charges of an element differed by 0.01 e in the median, and by about 0.3 e at most, in perchlorates, where our DFT code's match a calculation with all the electrons."}, "notes": ["A Bader charge is not an oxidation state: in a salt it's usually smaller, and in an alloy it also counts how the atoms share the space.", "Our own script averages the atoms' charges, and gives any maximum of the density on a bond between two like atoms of a non-metal or metalloid to those atoms.", "Electrons between the atoms, as in an electride, count as an atom's unless the density has a maximum there.", "The remaining notes are on the crystal's structure and ground state.", "Without a U, r²SCAN can turn an insulating sulfide or selenide with moments into a metal, as r²SCAN did GaV₄S₈ in our tests, though most such metals had no gap in HSE06 either.", "r²SCAN can give a metal moments that are too large, or that the real one lacks, and can choose the wrong order."], "structure": {"cell": {"a": 5.916, "c": 17.529}, "sites": [["Cr", "3a", 0, 0, 0], ["Ti", "3b", 0, 0, 0.5], ["Ti", "6c", 0, 0, 0.172], ["S", "18f", 0.0029, 0.34, 0.751]], "relaxed_in": "r²SCAN", "starting_structure": "a calculated one from the Alexandria database"}, "values": {"mean_charges_e": {"Cr": 1.3, "Ti": 1.75, "S": -1.09}, "mean_basin_volumes_Å3": {"Cr": 10.2, "Ti": 9.1, "S": 23.3}}, "ground_state": {"method": "r²SCAN", "program": "our DFT code", "energy_above_hull_meV_per_atom": 2, "magnetic_order": "antiferromagnetic"}, "run_times": {"this_property": ["Our DFT code, r²SCAN single point with Bader charges (20 atoms, 324 k-points, spin-polarised): 64 s on 16 vCPUs (AMD EPYC)."]}}